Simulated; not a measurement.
{"material": "amorphous Ta₀.₆Nb₀.₄O₂.₅ on 4H-SiC", "family": "amorphous insulators on GaN and silicon carbide", "design": {"channel": "4H-SiC", "host": "Ta", "guest": "Nb", "share": 0.4, "nitrogen": 0}, "what": "one cell of amorphous Ta₀.₆Nb₀.₄O₂.₅", "formula": "Nb11Ta17O70", "method": "Quenched from the melt with the learned potential PET-MAD, which also gave the vibrations, and relaxed with its cell in r²SCAN (our DFT code). The gap with vibrations is from one snapshot, so its difference from the gap at rest is noisy. A gap is at Γ. It passes over one filled level for every 20 anions, and up to as many empty ones that are spread over fewer than ten atoms. The optical permittivity is from r²SCAN in VASP.", "check_against_measurements": {"summary": "Barriers for holes were compared with 18 photoemission values from three groups, mostly of simple oxides on GaN. A change of insulator within one group's values was 0.63 eV off, against 1.03 eV for predicting no change, but among the metal oxides alone it was hardly better than predicting no change. Barriers for electrons failed the same check (1.6 eV off, no better than no change), and oxynitrides, the interface's own dipole and the other properties are unchecked.", "properties": {"barrier for holes": {"bar": "missed, with an error in a change of 0.63 eV, where 0.5 was allowed and predicting no change gives 1.03", "least_change_taken_as_resolved": "0.65 eV"}}, "failed": {"barrier for electrons": "an error in a change of 1.63 eV, against a bar of 0.50 and 1.60 for predicting no change"}}, "known_limit": "Against 12 measured cases on GaN and SiC, ten of this method's conduction edges were within about 0.8 eV, as often high as low. MgO's was about 3 eV too low, and that of an oxide of Al and Ti 1.5 eV too high. So a change in the barrier for electrons between insulators was no better than predicting none.", "caveats": ["By our own rule, a cell is partly crystallised if its cations' strongest Bragg peak is over half a perfect crystal's. Glassy ones have 0.15 to 0.4 of it, and some lie between.", "The hybrid's gaps of these glasses can miss those of real films by about 2 eV either way. Silica's is 9.9 eV against a measured 8.9 (Afanas'ev and Stesmans, 2000), and MgO's barriers on GaN are 2.3 eV for holes and 0.1 for electrons, against a measured 1.2 and 2.8 (Supardan and colleagues, 2019)."], "quench_ps": 14.4, "partly_crystallised": false, "density_g_cm3": 4.86, "optical_permittivity_zz": 3.557, "gap_ev": {"r2scan": 3.77, "hse06": 4.827, "dielectric_dependent_pbe0": 5.883, "dielectric_dependent_pbe0_with_vibrations": 5.62}, "cations": {"Nb": {"anions_around": 5.636, "median_bond_angstrom": 1.945}, "Ta": {"anions_around": 5.235, "median_bond_angstrom": 1.936}}, "largest_force_left_ev_angstrom": 0.023, "structure_from_learned_potential": {"lattice_angstrom": [[12.105, 0.0, 0.0], [0.0, 12.105, 0.0], [0.0, 0.0, 12.105]], "sites_fractional": [["O", 0.8048, 0.4786, 0.0972], ["Nb", 0.5487, 0.7036, 0.6865], ["Nb", 0.2473, 0.4396, 0.9705], ["O", 0.0203, 0.5769, 0.76], ["Ta", 0.7054, 0.7187, 0.9408], ["Ta", 0.5364, 0.4687, 0.8903], ["O", 0.1427, 0.5445, 0.9432], ["O", 0.8174, 0.6212, 0.9037], ["O", 0.6532, 0.3889, 0.958], ["O", 0.185, 0.2942, 0.973], ["O", 0.2812, 0.0447, 0.4564], ["O", 0.0585, 0.4581, 0.5006], ["O", 0.987, 0.6909, 0.3062], ["O", 0.4338, 0.5681, 0.1924], ["O", 0.8473, 0.2579, 0.0923], ["Ta", 0.581, 0.6474, 0.1561], ["O", 0.3149, 0.2549, 0.5676], ["O", 0.4448, 0.7582, 0.0838], ["O", 0.9525, 0.388, 0.2406], ["Nb", 0.8313, 0.0715, 0.5082], ["O", 0.3903, 0.7093, 0.6826], ["Ta", 0.3219, 0.6659, 0.5436], ["O", 0.0922, 0.8116, 0.1497], ["O", 0.8522, 0.5177, 0.3799], ["O", 0.9661, 0.1068, 0.1851], ["O", 0.8669, 0.9232, 0.4842], ["O", 0.1481, 0.0764, 0.8631], ["O", 0.5934, 0.5984, 0.9936], ["O", 0.1809, 0.6245, 0.5955], ["Ta", 0.7666, 0.5869, 0.5044], ["O", 0.6052, 0.7571, 0.8276], ["Ta", 0.08, 0.6613, 0.1883], ["O", 0.9752, 0.0713, 0.5842], ["Ta", 0.5578, 0.0048, 0.6412], ["O", 0.4145, 0.0117, 0.7053], ["O", 0.8704, 0.5283, 0.6], ["O", 0.7968, 0.8486, 0.9087], ["Ta", 0.0754, 0.3961, 0.36], ["Nb", 0.9827, 0.5828, 0.9139], ["O", 0.9976, 0.7468, 0.9117], ["O", 0.1948, 0.0317, 0.6444], ["Ta", 0.8089, 0.3625, 0.9902], ["Nb", 0.9471, 0.8891, 0.8936], ["O", 0.6491, 0.4878, 0.4675], ["Ta", 0.78, 0.1421, 0.7707], ["O", 0.2976, 0.8101, 0.4928], ["O", 0.3182, 0.8655, 0.278], ["Ta", 0.3777, 0.7366, 0.2134], ["O", 0.682, 0.6605, 0.6161], ["O", 0.8301, 0.1333, 0.3686], ["Ta", 0.7938, 0.4556, 0.2527], ["O", 0.0868, 0.861, 0.4334], ["O", 0.7923, 0.2622, 0.8603], ["O", 0.9922, 0.6047, 0.0777], ["O", 0.9925, 0.9577, 0.0217], ["O", 0.8069, 0.1881, 0.63], ["Ta", 0.4942, 0.4665, 0.493], ["Nb", 0.0615, 0.0508, 0.7097], ["O", 0.3094, 0.613, 0.3852], ["O", 0.9338, 0.4323, 0.9239], ["O", 0.5095, 0.3504, 0.592], ["O", 0.3217, 0.196, 0.7546], ["O", 0.2249, 0.3668, 0.3442], ["O", 0.0313, 0.9043, 0.76], ["Nb", 0.9014, 0.226, 0.2561], ["O", 0.2428, 0.6528, 0.181], ["Ta", 0.9349, 0.8012, 0.4139], ["Nb", 0.1882, 0.2181, 0.8339], ["O", 0.3516, 0.4836, 0.5924], ["Nb", 0.3363, 0.103, 0.5965], ["Ta", 0.3688, 0.353, 0.6842], ["Ta", 0.2243, 0.9188, 0.3922], ["O", 0.427, 0.4284, 0.3603], ["O", 0.756, 0.3121, 0.2813], ["O", 0.6408, 0.071, 0.7639], ["O", 0.1462, 0.9952, 0.269], ["Nb", 0.3034, 0.4959, 0.2722], ["O", 0.9232, 0.8946, 0.2755], ["O", 0.0725, 0.2202, 0.7336], ["Ta", 0.0252, 0.9564, 0.1826], ["O", 0.1232, 0.5244, 0.2748], ["O", 0.9798, 0.7105, 0.5462], ["O", 0.5621, 0.852, 0.6271], ["O", 0.7977, 0.7202, 0.4273], ["Nb", 0.0284, 0.58, 0.6046], ["O", 0.2661, 0.4362, 0.1252], ["O", 0.4864, 0.6244, 0.5273], ["O", 0.6632, 0.5479, 0.2406], ["O", 0.4788, 0.3529, 0.8021], ["O", 0.5559, 0.558, 0.7679], ["O", 0.2591, 0.3933, 0.7974], ["O", 0.4829, 0.0908, 0.5328], ["O", 0.6898, 0.0282, 0.5472], ["O", 0.5259, 0.7336, 0.2766], ["O", 0.0191, 0.2471, 0.363], ["O", 0.8933, 0.0474, 0.8117], ["O", 0.396, 0.4906, 0.9544], ["O", 0.6906, 0.7493, 0.0953]]}, "structure_after_r2scan": {"lattice_angstrom": [[12.163, -0.106, -0.177], [-0.106, 12.4, 0.294], [-0.177, 0.294, 11.833]], "sites_fractional": [["O", 0.8048, 0.4738, 0.0914], ["Nb", 0.5504, 0.7045, 0.6773], ["Nb", 0.2443, 0.4389, 0.9643], ["O", 0.0186, 0.5843, 0.7598], ["Ta", 0.7067, 0.7132, 0.9431], ["Ta", 0.5357, 0.4704, 0.8897], ["O", 0.1429, 0.5446, 0.9391], ["O", 0.8197, 0.6238, 0.9069], ["O", 0.6575, 0.3905, 0.9481], ["O", 0.1818, 0.2954, 0.9748], ["O", 0.2919, 0.034, 0.461], ["O", 0.0462, 0.4557, 0.5056], ["O", 0.0006, 0.6989, 0.3172], ["O", 0.4245, 0.5591, 0.1874], ["O", 0.8537, 0.261, 0.0919], ["Ta", 0.5684, 0.6363, 0.1555], ["O", 0.3228, 0.252, 0.5638], ["O", 0.446, 0.7484, 0.0974], ["O", 0.9511, 0.3914, 0.2449], ["Nb", 0.8325, 0.0639, 0.5076], ["O", 0.3892, 0.7014, 0.6844], ["Ta", 0.321, 0.6595, 0.5463], ["O", 0.0868, 0.8178, 0.1491], ["O", 0.8398, 0.5288, 0.3687], ["O", 0.9743, 0.1113, 0.1901], ["O", 0.8744, 0.9208, 0.4926], ["O", 0.1492, 0.0781, 0.8691], ["O", 0.5888, 0.5932, 0.9896], ["O", 0.1793, 0.6127, 0.5888], ["Ta", 0.7631, 0.595, 0.4952], ["O", 0.6085, 0.7502, 0.8226], ["Ta", 0.0833, 0.6707, 0.193], ["O", 0.9762, 0.0798, 0.5813], ["Ta", 0.5596, 0.0049, 0.6432], ["O", 0.4185, 0.0169, 0.7126], ["O", 0.8648, 0.5355, 0.5963], ["O", 0.7964, 0.8433, 0.9086], ["Ta", 0.0716, 0.3978, 0.3666], ["Nb", 0.9829, 0.5894, 0.9183], ["O", 0.9964, 0.75, 0.9107], ["O", 0.1952, 0.0428, 0.6455], ["Ta", 0.812, 0.3634, 0.9826], ["Nb", 0.9438, 0.8894, 0.8914], ["O", 0.6433, 0.4978, 0.4666], ["Ta", 0.7811, 0.1439, 0.7689], ["O", 0.2942, 0.8009, 0.4919], ["O", 0.3257, 0.8604, 0.2794], ["Ta", 0.3797, 0.7297, 0.2336], ["O", 0.6809, 0.6715, 0.6043], ["O", 0.8306, 0.1233, 0.3621], ["Ta", 0.7875, 0.4498, 0.2485], ["O", 0.0912, 0.8723, 0.4366], ["O", 0.7968, 0.2614, 0.8574], ["O", 0.9967, 0.6058, 0.0819], ["O", 0.9884, 0.9636, 0.017], ["O", 0.8052, 0.1833, 0.6217], ["Ta", 0.4906, 0.4723, 0.4935], ["Nb", 0.0642, 0.0572, 0.7113], ["O", 0.323, 0.6203, 0.3767], ["O", 0.9335, 0.44, 0.9202], ["O", 0.5086, 0.3562, 0.5962], ["O", 0.3215, 0.1976, 0.759], ["O", 0.2202, 0.3697, 0.3533], ["O", 0.0287, 0.9119, 0.759], ["Nb", 0.9058, 0.2266, 0.258], ["O", 0.2417, 0.6583, 0.179], ["Ta", 0.9392, 0.8073, 0.415], ["Nb", 0.1894, 0.2189, 0.8382], ["O", 0.3494, 0.4818, 0.59], ["Nb", 0.3401, 0.1043, 0.5989], ["Ta", 0.3689, 0.3492, 0.6854], ["Ta", 0.2303, 0.9172, 0.3908], ["O", 0.4208, 0.4287, 0.3623], ["O", 0.7621, 0.3062, 0.287], ["O", 0.6432, 0.0711, 0.7661], ["O", 0.1588, 0.9943, 0.2584], ["Nb", 0.296, 0.4943, 0.2685], ["O", 0.9268, 0.9001, 0.2729], ["O", 0.0748, 0.2218, 0.7316], ["Ta", 0.0283, 0.9645, 0.1785], ["O", 0.1235, 0.5296, 0.283], ["O", 0.985, 0.7146, 0.5502], ["O", 0.5488, 0.8552, 0.6262], ["O", 0.802, 0.7282, 0.4174], ["Nb", 0.0252, 0.5804, 0.604], ["O", 0.2566, 0.4354, 0.1268], ["O", 0.4853, 0.626, 0.5304], ["O", 0.6486, 0.5223, 0.2277], ["O", 0.4742, 0.353, 0.8083], ["O", 0.5559, 0.5565, 0.7616], ["O", 0.2565, 0.3895, 0.7943], ["O", 0.4881, 0.096, 0.5343], ["O", 0.6927, 0.0176, 0.5519], ["O", 0.53, 0.7064, 0.2912], ["O", 0.0197, 0.2477, 0.3709], ["O", 0.8913, 0.0471, 0.8101], ["O", 0.3935, 0.484, 0.9538], ["O", 0.6859, 0.7348, 0.0988]]}, "run_times": ["r²SCAN and HSE06 on the channel's crystal in our DFT code (8 atoms): 8 s on 16 vCPUs (Intel Xeon).", "melt, quench and vibrations of the glass with PET-MAD, 6 runs (98 atoms): 1,461 to 2,230 s each on 4 vCPUs (AMD EPYC).", "r²SCAN relaxation of the glass in our DFT code, 6 runs (98 atoms): 199 to 407 s each on 16 vCPUs (AMD EPYC).", "levels of the glass in our DFT code, once with HSE06 and twice with dielectric-dependent PBE0, 6 runs (98 atoms): 219 to 662 s each on 16 vCPUs (AMD EPYC, Intel Xeon).", "melt and quench of the insulator on the channel with PET-MAD, 10 runs (271 atoms): 981 to 1,884 s each on 16 vCPUs (AMD EPYC, Intel Xeon).", "r²SCAN relaxation of the stack in our DFT code, 10 runs (367 atoms): 191 to 363 s each on 16 vCPUs (AMD EPYC)."]}